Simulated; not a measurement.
{"formula": "BiPtSe", "space_group": "P2_13", "property": "phonon spectrum", "method": {"name": "harmonic phonons by finite displacements in r²SCAN", "program": "The DFT code for the forces and phonopy 4.13 for the interpolation, with our own scripts for the force constants and sums", "known_error": "In our tests on crystals that r²SCAN makes metals without moments, the entropy at 298 K was typically 2% from the measured one and at worst 13% too low (13 crystals), the highest optical frequency at Γ, without any longitudinal shift, typically 4% and at worst 14% (14), and the zone's boundary wasn't tested."}, "notes": ["The force constants are from frozen waves at 4 distinct wavevectors, on a superlattice that is at least 13 Å across.", "The electrons are smeared by 0.15 eV, which weakens any anomaly that comes from the Fermi surface.", "The sums over the modes are given whether or not the crystal survives to each temperature, and leave out anharmonicity, thermal expansion and the electrons' part.", "The k-points can move a metal's low modes far: in our tests a denser mesh raised one by half in one metal, and made a large imaginary one real in another.", "An instability that the Fermi surface causes between the calculated wavevectors could be missed, as could a weak one to a uniform strain.", "The Debye temperature is that of a Debye spectrum with the same mean frequency, and can lie far from the usual one, which rests on the sound waves.", "The dispersion's lines are in the reciprocal axes of the conventional cell, and run from Γ up to the wave that doubles the primitive cell. A point with * is interpolated, which is least sure for the lowest branches, and can make a real mode imaginary.", "The vibrations are calculated without spin–orbit coupling, which can shift them with such heavy atoms."], "structure": {"cell": {"a": 6.505}, "sites": [["Bi", "4a", 0.3716, 0.3716, 0.3716], ["Pt", "4a", 0.0104, 0.0104, 0.0104], ["Se", "4a", 0.6201, 0.6201, 0.6201]], "relaxed_in": "r²SCAN", "starting_structure": "a calculated one from the Materials Project"}, "values": {"has_imaginary_modes": false, "highest_frequency_cm-1": 171, "optical_frequencies_at_gamma_cm-1": [58, 58, 58, 58, 67, 67, 78, 78, 78, 110, 113, 113, 113, 123, 123, 125, 125, 125, 142, 142, 142, 151, 151, 151, 153, 153, 160, 166, 166, 166, 166, 166, 166], "frequencies_at_zone_boundary_cm-1": {"X": [37, 37, 39, 39, 63, 63, 70, 70, 71, 71, 75, 75, 98, 98, 99, 99, 126, 126, 131, 131, 135, 135, 140, 140, 145, 145, 150, 150, 155, 155, 164, 164, 165, 165, 170, 170], "M": [50, 50, 55, 55, 59, 59, 66, 66, 71, 71, 77, 77, 92, 92, 100, 100, 119, 119, 129, 129, 137, 137, 139, 139, 146, 146, 150, 150, 156, 156, 165, 165, 166, 166, 171, 171], "R": [63, 63, 63, 63, 63, 63, 63, 63, 70, 70, 70, 70, 106, 106, 106, 106, 114, 114, 114, 114, 138, 138, 138, 138, 151, 151, 151, 151, 155, 155, 155, 155, 170, 170, 170, 170]}, "dispersion_cm-1": {"(ζ, 0, 0)": {"ζ = 0": [0, 0, 0, 58, 58, 58, 58, 67, 67, 78, 78, 78, 110, 113, 113, 113, 123, 123, 125, 125, 125, 142, 142, 142, 151, 151, 151, 153, 153, 160, 166, 166, 166, 166, 166, 166], "ζ = 1/4*": [19, 20, 43, 51, 55, 58, 64, 66, 69, 72, 75, 78, 103, 103, 107, 111, 124, 125, 127, 129, 129, 139, 142, 142, 146, 150, 151, 151, 155, 158, 161, 165, 166, 166, 168, 169], "ζ = 1/2": [37, 37, 39, 39, 63, 63, 70, 70, 71, 71, 75, 75, 98, 98, 99, 99, 126, 126, 131, 131, 135, 135, 140, 140, 145, 145, 150, 150, 155, 155, 164, 164, 165, 165, 170, 170]}, "(ζ, ζ, 0)": {"ζ = 0": [0, 0, 0, 58, 58, 58, 58, 67, 67, 78, 78, 78, 110, 113, 113, 113, 123, 123, 125, 125, 125, 142, 142, 142, 151, 151, 151, 153, 153, 160, 166, 166, 166, 166, 166, 166], "ζ = 1/4*": [27, 32, 52, 55, 57, 59, 64, 64, 70, 70, 73, 78, 99, 100, 103, 108, 121, 125, 129, 130, 131, 138, 141, 142, 145, 148, 150, 152, 154, 158, 162, 165, 166, 166, 168, 169], "ζ = 1/2": [50, 50, 55, 55, 59, 59, 66, 66, 71, 71, 77, 77, 92, 92, 100, 100, 119, 119, 129, 129, 137, 137, 139, 139, 146, 146, 150, 150, 156, 156, 165, 165, 166, 166, 171, 171]}, "(ζ, ζ, ζ)": {"ζ = 0": [0, 0, 0, 58, 58, 58, 58, 67, 67, 78, 78, 78, 110, 113, 113, 113, 123, 123, 125, 125, 125, 142, 142, 142, 151, 151, 151, 153, 153, 160, 166, 166, 166, 166, 166, 166], "ζ = 1/4*": [37, 38, 55, 57, 58, 60, 65, 67, 68, 71, 72, 77, 97, 99, 100, 109, 119, 122, 125, 129, 134, 137, 141, 142, 146, 147, 152, 152, 152, 157, 162, 165, 165, 167, 168, 170], "ζ = 1/2": [63, 63, 63, 63, 63, 63, 63, 63, 70, 70, 70, 70, 106, 106, 106, 106, 114, 114, 114, 114, 138, 138, 138, 138, 151, 151, 151, 151, 155, 155, 155, 155, 170, 170, 170, 170]}}, "density_of_states": {"bin_width_cm-1": 10, "percent_of_modes": [0, 0, 1, 2, 4, 7, 12, 8, 0, 6, 5, 2, 9, 6, 13, 9, 15, 2]}, "mean_frequency_cm-1": 113, "mean_frequency_by_element_cm-1": {"Bi": 100, "Pt": 98, "Se": 142}, "debye_temperature_of_the_mean_frequency_K": 218, "widest_gap_cm-1": 12, "branch_groups": [{"branches": 12, "range_cm-1": [0, 79], "kinetic_energy_percent": {"Bi": 47, "Pt": 42, "Se": 11}}, {"branches": 24, "range_cm-1": [91, 171], "kinetic_energy_percent": {"Se": 45, "Pt": 29, "Bi": 26}}], "zero_point_energy_meV_per_atom": 21.1, "vibrational_free_energy_meV_per_atom": {"50 K": 20, "100 K": 13, "200 K": -14, "298 K": -52, "600 K": -216, "1000 K": -492}, "vibrational_entropy_J_per_K_mol_atoms": {"50 K": 6.8, "100 K": 17.9, "200 K": 33.1, "298 K": 42.6, "600 K": 59.8, "1000 K": 72.5}, "isochoric_heat_capacity_J_per_K_mol_atoms": {"50 K": 11.7, "100 K": 19.8, "200 K": 23.4, "298 K": 24.3, "600 K": 24.8, "1000 K": 24.9}, "isochoric_specific_heat_at_298_K_J_per_g_K": 0.151, "mean_on_site_force_constant_N_per_m": {"Bi": 145, "Pt": 125, "Se": 100}, "rms_displacement_along_one_axis_at_298_K_Å": {"Bi": 0.086, "Pt": 0.086, "Se": 0.091}, "rms_displacement_along_one_axis_at_0_K_Å": {"Bi": 0.032, "Pt": 0.033, "Se": 0.041}}, "ground_state": {"method": "r²SCAN", "program": "dft", "energy_above_hull_meV_per_atom": 0, "magnetic_order": "none"}, "notes_on_the_results": {"notes": ["The zone's boundary is listed only where a wave doubles the cell. The softest mode there has 48% of its kinetic energy on Bi, 36% on Pt and 16% on Se, and moves the atoms mostly across the wavevector."]}, "run_times": {"this_property": ["r²SCAN single point (12 atoms, 432 k-points): 36 s on 4 vCPUs (AMD EPYC).", "r²SCAN single point, 27 runs: from 46 s (12 atoms, 432 k-points) to 2.8 min (24 atoms, 216 k-points) on 16 vCPUs (AMD EPYC), summing to 51 min.", "phonopy, phonon spectrum and thermal properties from given force constants (12 atoms): 2 s on 4 vCPUs (AMD EPYC).", "phonopy, phonon density of states from given force constants (12 atoms): 2 s on 4 vCPUs (AMD EPYC).", "phonopy, phonon dispersion from given force constants (12 atoms): 1 s on 4 vCPUs (Intel Xeon).", "Together these used 14 vCPU-hours."]}}